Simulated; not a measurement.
{"formula": "Na2In2SiS6", "space_group": "Cc", "property": "relaxed structure and ground state", "method": {"name": "BEEF-vdW", "program": "VASP 6.6.1", "in_general": "The crystal is relaxed with density functional theory in VASP, a plane-wave PAW code, using BEEF-vdW, a nonlocal van der Waals functional that was trained on molecules, solids and surfaces, with spin. DFT starts from a learned potential's guess (PET-MAD or PET-OMat) where that lies near the starting structure, and from the starting structure too where the guess goes far. A few collinear magnetic orders are tried wherever a moment survives, and the relaxation keeps the starting symmetry unless such an order lowers it. All this is at 0 K, for perfectly ordered crystals, without zero-point energy, spin–orbit coupling or a Hubbard U. VASP gives the energies, forces and stresses, and our own optimiser moves the atoms and the cell, with the stress corrected for the finite cutoff."}, "values": {"volume_Å3_per_atom": 26.15, "density_g_per_cm3": 2.86, "formation_energy_eV_per_atom": -0.885, "band_gap_eV": 2.29, "least_direct_gap_eV": 2.29, "magnetic_order": "none"}, "structure": {"cell": {"a": 12.23, "b": 7.92, "c": 12.51, "beta": 108.25}, "sites": [["Na", "4a", 0, 0.0741, 0], ["Na", "4a", 0.2202, 0.2918, 0.6802], ["In", "4a", 0.0426, 0.4108, 0.3183], ["In", "4a", 0.3614, 0.0518, 0.0171], ["Si", "4a", 0.2973, 0.2165, 0.26], ["S", "4a", 0.0244, 0.2785, 0.4919], ["S", "4a", 0.2254, 0.0049, 0.3199], ["S", "4a", 0.2248, 0.233, 0.0815], ["S", "4a", 0.2544, 0.4431, 0.3348], ["S", "4a", 0.4206, 0.2082, 0.6348], ["S", "4a", 0.4814, 0.22, 0.3081]], "relaxed_in": "BEEF-vdW", "starting_structure": "a measured one from the Crystallography Open Database", "before_relaxation": {"space_group": "Cc", "cell": {"a": 11.983, "b": 7.786, "c": 12.126, "beta": 108.15}, "sites": [["Na", "4a", 0, 0.0696, 0], ["Na", "4a", 0.2175, 0.3169, 0.661], ["In", "4a", 0.0348, 0.4168, 0.3085], ["In", "4a", 0.3516, 0.0585, 0.0054], ["Si", "4a", 0.2909, 0.22, 0.2539], ["S", "4a", 0.0159, 0.2791, 0.4813], ["S", "4a", 0.216, 0.0031, 0.3085], ["S", "4a", 0.2194, 0.2454, 0.0715], ["S", "4a", 0.2478, 0.4441, 0.3333], ["S", "4a", 0.4147, 0.1982, 0.623], ["S", "4a", 0.4765, 0.2237, 0.3024]]}}, "measured": ["Measured at an unlisted temperature: a = 11.983 Å, b = 7.786 Å, c = 12.126 Å and β = 108.15° (Yohannan and Vidyasagar, Journal of Solid State Chemistry, 2016; COD 1561502). The relaxed volume is 7.0% larger. In the measured cell, the relaxed fractional coordinates put every atom within 0.25 Å of its measured place."], "notes_on_the_results": {"notes": ["Relaxed Na₂In₂SiS₆: space group Cc, 22 atoms in the primitive cell, 26.15 Å³ per atom, 2.86 g/cm³", "Neighbours: Na1 has 5 S at 2.79 to 3.07 Å [distorted NaS₅ trigonal bipyramid]. Na2 has 4 S at 2.76 to 2.92 Å [NaS₄ tetrahedron, angles 94 to 121°]. In1 and In2 have 4 S at 2.48 to 2.55 Å [InS₄ tetrahedron, angles 96 to 117°]. Si has 4 S (2 at 2.13, 1 at 2.14 and 1 at 2.16 Å) [SiS₄ tetrahedron, angles 104 to 115°]. S1 and S5 have 2 In at 2.48 to 2.50 Å (100 to 102° apart) and 2 Na at 2.76 to 2.81 Å. S2, S3 and S6 have 1 Si at 2.13 to 2.14 Å, 1 In at 2.52 to 2.55 Å and 1 Na at 2.85 to 2.92 Å. S4 has 1 Si at 2.16 Å, 1 In at 2.55 Å and 2 Na at 2.80 and 3.07 Å. The shortest In–Si distance is 3.61 Å, Na–Si 3.64 Å, In–In 3.83 Å and Na–In 3.95 Å.", "DFT ends in this structure both from the starting structure and from a learned potential's guess.", "Formation energy: −0.885 eV per atom, from bcc Na (space group Im-3m), tetragonal In (space group I4/mmm), Si (space group Fd-3m) and orthorhombic S₈ (space group Fddd).", "Magnetism: no moments survive from a start with parallel spins.", "Band gap (BEEF-vdW): 2.29 eV, direct, at Γ."]}, "run_times": {"this_calculation": ["The learned potential PET-MAD, first guess at the structure, which DFT may not use (22 atoms): 13 s on 4 vCPUs (AMD EPYC).", "VASP, BEEF-vdW single point, 3 runs (22 atoms): from 1.8 min (32 k-points) to 2.7 min (15 k-points, spin-polarised, light settings) on 32 vCPUs, summing to 6.4 min.", "The learned potential PET-OMat, finite-difference Hessian to precondition DFT's relaxation, 2 runs (22 atoms): 13 to 14 s each on 4 vCPUs (AMD EPYC).", "VASP, BEEF-vdW relaxation, 2 runs (22 atoms): 3.5 min (9 k-points, 5 steps) and 3.6 min (15 k-points, 3 steps) on 32 vCPUs (AMD EPYC).", "VASP, BEEF-vdW single point with band energies (22 atoms, 18 k-points, bands at 55 k-points): 3.7 min on 32 vCPUs (Intel Xeon).", "Together these used 9.3 vCPU-hours."]}}